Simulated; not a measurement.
{"formula": "Hf2GeP", "space_group": "P6_3/mmc", "property": "plasma frequency and Fermi velocity", "method": {"name": "r²SCAN", "program": "The DFT code and BoltzTraP2 26.3.1", "known_error": "In our tests on 28 metals, its plasma frequencies missed the measured ones by 13% in the median and were mostly too high, most of all in the magnets Fe and FeSn, at 1.7 and 2.6 times the measured."}, "notes": ["BoltzTraP2 interpolated the bands from 144 irreducible k-points. The sums over the Fermi surface are at 300 K, without spin–orbit coupling. The plasma frequency is Drude's, unscreened. All electrons are taken to have one mean free path λ, which isn't calculated. Correlations that make electrons heavier are left out."], "structure": {"cell": {"a": 3.736, "c": 12.608}, "sites": [["Hf", "4f", "1/3", "2/3", 0.6161], ["Ge", "2c", "1/3", "2/3", 0.25], ["P", "2a", 0, 0, 0]], "relaxed_in": "r²SCAN", "starting_structure": "a calculated one, made by putting other elements into a structure from the Materials Project or the Crystallography Open Database and relaxing it with the learned potential PET-OMat"}, "values": {"plasma_frequency_eV": 3.86, "rms_fermi_velocity_1e5_m_per_s": 4.48, "resistivity_times_mean_free_path_1e-16_ohm_m2": 15.3, "lowest_plasma_frequency_eV": 2.83, "highest_plasma_frequency_eV": 4.29, "resistivity_times_mean_free_path_along_best_axis_1e-16_ohm_m2": 12.3, "resistivity_times_mean_free_path_along_worst_axis_1e-16_ohm_m2": 30.0}, "ground_state": {"method": "r²SCAN", "program": "dft", "energy_above_hull_meV_per_atom": 22, "magnetic_order": "none"}, "notes_on_the_results": {"notes": ["The plasma frequency is 4.29 eV in the ab plane and 2.83 along c, with a root mean square of 3.86. On their own k-mesh, these sums have 0.54 states per eV and atom at the Fermi level.", "The resistivity times λ is 12.3 × 10⁻¹⁶ Ω m² in the ab plane and 30.0 along c, with a harmonic mean of 15.3."]}, "run_times": {"this_property": ["r²SCAN single point with band energies, 2 runs (8 atoms, 484 k-points): 19 s (bands at 60 k-points) and 31 s (bands at 144 k-points) on 4 vCPUs (AMD EPYC).", "r²SCAN single point with band energies (8 atoms, 484 k-points, bands at 320 k-points): 17 s on 16 vCPUs (AMD EPYC).", "BoltzTraP2, band interpolation and Boltzmann transport, 2 runs (8 atoms, 6 bands): 6 s (60 irreducible k-points) and 6 s (144 irreducible k-points) on 4 vCPUs (AMD EPYC).", "Together these used 8.7 vCPU-minutes."]}}